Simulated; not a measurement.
{"formula": "MgCuAs", "space_group": "P4/nmm", "property": "point defect", "of": {"defect": "interstitial Cu"}, "method": {"name": "HSE06 supercell at one k-point, with the atoms held where r²SCAN left them after a search in PBEsol, and corrected for its size", "program": "VASP 6.6.1, with our DFT code for the band gap and the permittivities, and pydefect 0.10.1 for the correction"}, "notes": ["Charges from +3 to −1 were calculated, in a supercell of 48 atoms whose images lie 10.1 Å apart. There, at one mean-value k-point, away from Γ, VASP relaxed nine defect structures with PBEsol, and then, with r²SCAN, the best at each charge that the defect held. A relaxation stops, often at its first step in the second functional, once it is predicted to gain under 4 meV more in the first or 8 meV in the second, and that gain is counted. One that runs out of steps may have up to 50 meV left. The size correction (after Kumagai and Oba) uses a static permittivity of 22 to 26 by axis, from our DFT code's perturbation theory with r²SCAN. That functional gives this crystal a direct gap of only 0.12 eV, so the permittivity is a rough one, from a coarse k-mesh that avoids the points of high symmetry.", "Where Cu has a partly filled d or f shell, its levels are less sure, since its structures and spins come from semilocal functionals, and a hybrid too can misplace such a shell.", "Only its likeliest places were calculated, so a lower one may have been missed. Only the nearest neighbours are listed, so longer bonds may be left out.", "A shallow level's depth isn't the hybrid's own, since the model takes its mass and permittivity from the study in r²SCAN.", "The remaining notes are on the crystal's structure and ground state.", "A real form can lie above another if it is made at high pressure or temperature. DFT can also misrank two forms, as r²SCAN puts rutile above anatase, and hcp Co above bcc."], "caution": "Some of these results are doubtful; see the notes after them.", "structure": {"origin_choice": 2, "cell": {"a": 3.961, "c": 6.266}, "sites": [["Mg", "2c", 0.25, 0.25, 0.3209], ["Cu", "2a", 0.75, 0.25, 0], ["As", "2c", 0.25, 0.25, 0.7466]], "relaxed_in": "r²SCAN", "starting_structure": "a calculated one from the Materials Project"}, "values": {"host_band_gap_eV": 0.23, "stable_charges": [1, 0], "transition_levels": [{"charges": "+1/0", "above_valence_band_eV": 0.22, "below_conduction_band_eV": 0.01, "kind": "shallow donor"}]}, "ground_state": {"method": "r²SCAN", "program": "our DFT code", "energy_above_hull_meV_per_atom": 22, "magnetic_order": "none"}, "notes_on_the_results": {"notes": ["VASP then ran HSE06 on two of the defect's structures and on the perfect cell, with the atoms held. Those are the states that were stable in r²SCAN or might become so, with any other spin that lay lowest in PBEsol but that neither of the two could hold, and the hybrid hasn't tested any other charge. The valence-band top is the perfect cell's highest level, moved by r²SCAN's step from its k-point to the true top, and the gap of 0.2 eV is HSE06's by our DFT code.", "As the Fermi level rises through the gap, the defect's charge goes from +1 to 0. (+1/0) is shallow: no deeper state of its electron was found, and a hydrogen-like model with a calculated band mass of 0.5 free-electron masses binds it by roughly 0.011 eV. No negative state was found to be stable in the gap.", "Counting from the valence-band top, the study from r²SCAN's energies, in the same gap, has (+1/0) shallow, about 0.011 eV from the conduction-band bottom by a hydrogen-like model.", "At a charge of +1, it has 4 As at 2.49 Å and 4 Mg at 2.53 Å.", "In HSE06 some of the charge is in a band at a charge of 0, so that state is left out.", "These further numbers aren't settled. A state at a charge of 0 isn't counted, since some of the charge is in a band. If it is counted, then by HSE06's own states, at +1 and 0, (+1/0) lies 0.22 eV inside the conduction band. The energy of so spread an electron depends on the cell. At its one k-point, the perfect crystal's lowest empty level lies 0.47 eV above the conduction-band bottom, and the electron gains up to 0.17 eV by exchange with itself.", "The remaining notes are on the crystal's structure and ground state.", "Another structure of this formula, in space group Pnma, lies 7 meV per atom below the crystal.", "In r²SCAN, a gap as narrow as this crystal's is often half the real one, or less."], "on_the_method": {"known_error": "This sort of defect wasn't checked systematically, but donors' levels deeper than 0.1 eV were 0.3 eV from measured ones on average, and anion vacancies' 0.5 eV."}}, "run_times": {"this_property": ["Our DFT code, r²SCAN single point (6 atoms, 96 k-points): 6 s on 4 vCPUs (AMD EPYC).", "Our DFT code, HSE06 single point with band energies, 2 runs (6 atoms, 245 k-points, bands at 5 k-points): 74 s to 1.7 min each on 16 vCPUs (AMD EPYC).", "Our DFT code, r²SCAN single point with band energies (6 atoms, 216 k-points, bands at 4 k-points): 7 s on 4 vCPUs (AMD EPYC).", "Our DFT code, r²SCAN DFPT permittivity and Born charges with their ground state (6 atoms, 108 k-points): 3.4 min on 4 vCPUs (AMD EPYC).", "Our DFT code, r²SCAN DFPT Γ-point phonons with their ground state (6 atoms, 108 k-points): 4.2 min on 4 vCPUs (AMD EPYC).", "pydefect, finite-size charge corrections, 10 runs: 2 to 3 s each on 4 vCPUs (AMD EPYC), summing to 21 s.", "Its runs, timed or not, include those on the perfect crystal, and the semilocal search for the defect's structures."]}}